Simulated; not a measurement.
{"formula": "EuGd2O4", "space_group": "Fd-3m", "property": "Bader charges", "method": {"name": "r²SCAN, with Bader's analysis of the density", "program": "our DFT code", "known_error": "In our tests on over 100 crystals, our DFT code's and VASP's mean charges of an element differed by 0.01 e in the median, and by about 0.3 e at most, in perchlorates, where our DFT code's match a calculation with all the electrons."}, "notes": ["A Bader charge is not an oxidation state: in a salt it's usually smaller, and in an alloy it also counts how the atoms share the space.", "Our own script averages the atoms' charges, and gives any maximum of the density on a bond between two like atoms of a non-metal or metalloid to those atoms.", "The remaining notes are on the crystal's structure and ground state.", "r²SCAN can make the volume of a compound of divalent Eu 5% too small.", "r²SCAN puts europium's filled 4f states too high, so the real gap may be much wider than r²SCAN's.", "r²SCAN can choose the wrong magnetic order, or give one to a crystal that really has none."], "caution": "The crystal's structure or ground state is in some doubt; see the notes after the results.", "structure": {"origin_choice": 2, "cell": {"a": 9.862}, "sites": [["Eu", "8a", 0.125, 0.125, 0.125], ["Gd", "16d", 0.5, 0.5, 0.5], ["O", "32e", 0.2647, 0.2647, 0.2647]], "relaxed_in": "r²SCAN", "starting_structure": "a calculated one from the Open Quantum Materials Database"}, "values": {"mean_charges_e": {"Eu": 1.59, "Gd": 2.09, "O": -1.44}, "mean_basin_volumes_Å3": {"Eu": 22.6, "Gd": 14.9, "O": 16.9}}, "ground_state": {"method": "r²SCAN", "program": "our DFT code", "energy_above_hull_meV_per_atom": 36, "magnetic_order": "antiferromagnetic", "kind_of_order_is_decided_in_this_method": false}, "notes_on_the_results": {"notes": ["The remaining notes are on the crystal's structure and ground state.", "Another structure of this formula, one built by analogy with a form of EuY₂O₄, in space group Pnma, lies 12 meV per atom below the crystal.", "The magnetic order is undecided, since the lowest states are too close to rank with confidence.", "The gap depends on the order: in r²SCAN and on the same k-points, another state, with a net moment of 7.0 μB per formula unit, has a gap that is 0.15 eV narrower."]}, "run_times": {"this_property": ["Our DFT code, r²SCAN single point with Bader charges (14 atoms, 6×6×6 k-mesh, spin-polarised): 4.1 min on 16 vCPUs (Intel Xeon)."]}}